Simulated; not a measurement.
{"formula": "Pt12In3Ga", "space_group": "P4/mmm", "property": "optical response and colour of a metal", "method": {"name": "r²SCAN", "program": "dft", "known_error": "In our tests on 21 metals, its reflectance near 633 nm missed the measured one by 4 percentage points in the median, but by 19 to 28 in copper, TiN and AuAl₂, and in an earlier test by 38 in VN."}, "notes": ["The spectrum is that of independent particles, without local fields or spin–orbit coupling. The free electrons' damping isn't calculated, but taken as 0.1 eV. The transitions between bands are smeared by 0.1 eV, and their lifetimes, which would smooth peaks and dips, are left out.", "A reflectance is a flat surface's at normal incidence, and the colour is that of its mirror reflection in daylight. They and ε are means over polarisations. The film is free-standing and has that mean ε, and the sunlight is AM1.5G. The sphere is far smaller than the wavelength, and a value for a range is a mean over photon energy.", "The lowest plasmon is taken as the first energy at which ε₁ rises through zero with an ε₂ under 2, or under 5 if that zero is sharp. The strongest peak of energy loss can lie far higher. Over 8 eV ε₁ often grazes zero, so the plasmon can be many eV wide, and another zero could have counted. Its energy hasn't been tested against measurement."], "values": {"unscreened_plasma_energy_of_free_electrons_eV": 4.19, "least_unscreened_plasma_energy_over_polarisations_eV": 3.64, "polarisation_of_plasmon_and_onset": "across c", "lowest_plasmon_eV": 22.73, "interband_onset_eV": null, "reflectance_percent": {"450 nm": 61, "550 nm": 69, "633 nm": 63, "650 nm": 62}, "permittivity_at_633_nm": {"ε1": 6.2, "ε2": 41}, "interband_ε2": {"0.5 eV": 28, "0.75 eV": 29, "1 eV": 29, "1.25 eV": 24, "1.5 eV": 26, "2 eV": 41, "3 eV": 14, "5 eV": 7.4}, "colour_CIELAB": {"L*": 85, "a*": -6, "b*": 5, "C*": 8}, "sunlight_absorbed_by_an_opaque_piece_percent": 39, "daylight_through_a_10_nm_film_percent": 11, "width_of_hyperbolic_range_eV": 0.0, "absorption_of_a_small_sphere_in_water_um2_per_um3": {"400 to 700 nm": 12, "700 to 1350 nm": 3.9}, "mean_interband_ε2_from_800_to_2500_nm": 27}, "structure": {"cell": {"a": 3.99, "c": 15.942}, "sites": [["Pt", "1a", 0, 0, 0], ["Pt", "1b", 0, 0, 0.5], ["Pt", "2g", 0, 0, 0.2543], ["Pt", "4i", 0, 0.5, 0.1269], ["Pt", "4i", 0, 0.5, 0.3818], ["In", "1c", 0.5, 0.5, 0], ["In", "2h", 0.5, 0.5, 0.2536], ["Ga", "1d", 0.5, 0.5, 0.5]], "relaxed_in": "r²SCAN", "starting_structure": "a calculated one from the Alexandria database"}, "ground_state": {"method": "r²SCAN", "program": "dft", "energy_above_hull_meV_per_atom": 8, "magnetic_order": "none"}, "notes_on_the_results": {"notes": ["The free electrons' plasma energy is 4.19 eV (4.4 across c and 3.6 along c). The plasmon is given for light polarised across c, where the crystal conducts best. That polarisation's ε₁ first rises through zero at 0.88 eV, but with an ε₂ of 32 that is too damped to count as a plasmon. The lowest zero that is sharp, or has little loss, is the plasmon at 22.73 eV.", "Up to 8 eV, the mean ε₂ of the transitions between bands has a local peak of 41 at 2.0 eV. For light polarised across c, the ε₂ of the transitions between bands is already over 1 at 0.3 eV, the lowest energy that is looked at, so no onset is given. A clear window, in which it stays under 1 just above the plasmon, is looked for only where the plasmon lies under 5 eV.", "Between 0.5 and 5 eV, a small sphere of it in water absorbs with its most prominent peak at 4.44 eV, where its cross-section for each volume is 67 μm² per μm³ and ε is −1.7 + 6.6i. The sphere's plasmon needs ε₁ near −3.5 and a small ε₂.", "From 6.84 eV to 6.91 eV, ε₁ is negative for one polarisation and positive for another. But to count as hyperbolic it has to be larger in size than ε₂ in both, and no such range is 0.05 eV wide. Within that stretch it comes nearest at 6.87 eV, where ε is 0.02 + 6.3i across c and −0.01 + 6.3i along c."]}, "run_times": {"this_property": ["r²SCAN single point with independent-particle optics (16 atoms, 256 k-points, 128-point k-mesh for the optics, 273 bands, k·p interpolation between the k-points): 6.7 min on 4 vCPUs (Intel Xeon)."]}}